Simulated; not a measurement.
{"formula": "Ca3TeO6", "space_group": "R-3", "property": "electric field gradients and quadrupole couplings", "method": {"name": "r²SCAN", "program": "dft", "known_error": "In our tests on 74 crystals, 83 quadrupole couplings of various elements lay typically 10% from the measured ones, and within 25% four times in five, though small ones can be far off."}, "notes": ["The gradients are for atoms at rest. Vzz is the tensor's principal value of largest size. A coupling is the size of eQVzz/h, for the isotope's tabulated quadrupole moment Q (Stone, IAEA, INDC(NDS)-0833, 2021). A site's number counts its element's sites in the structure's order.", "Spin–orbit coupling is left out, which can move the gradients at and beside Te. In our tests it moved some heavy elements' by next to nothing, and Bi's in Bi₂Se₃ by over half.", "The remaining notes are on the crystal's structure and ground state.", "The gap in r²SCAN is typically 20 to 30% too narrow, by our tests."], "values": {"sites": {"Ca": {"Vzz_1e21_V_per_m2": -1.71, "asymmetry": 0.37, "isotope": "43Ca", "quadrupole_coupling_size_MHz": 1.69, "highest_NQR_line_MHz": 0.356}, "Te1": {"Vzz_1e21_V_per_m2": -0.94, "asymmetry": 0.0}, "Te2": {"Vzz_1e21_V_per_m2": 2.55, "asymmetry": 0.0}, "O1": {"Vzz_1e21_V_per_m2": 10.6, "asymmetry": 0.08, "Vzz_axis": "towards a neighbouring Te", "isotope": "17O", "quadrupole_coupling_size_MHz": 6.54, "highest_NQR_line_MHz": 1.96}, "O2": {"Vzz_1e21_V_per_m2": 10.8, "asymmetry": 0.09, "Vzz_axis": "towards a neighbouring Te", "isotope": "17O", "quadrupole_coupling_size_MHz": 6.68, "highest_NQR_line_MHz": 2.0}}}, "structure": {"cell": {"a": 9.392, "c": 11.05}, "sites": [["Ca", "18f", 0.0389, 0.2684, 0.2085], ["Te", "3a", 0, 0, 0], ["Te", "3b", 0, 0, 0.5], ["O", "18f", 0.0262, 0.1767, 0.8955], ["O", "18f", 0.0287, 0.1863, 0.4047]], "relaxed_in": "r²SCAN", "starting_structure": "a calculated one from the Open Quantum Materials Database"}, "ground_state": {"method": "r²SCAN", "program": "dft", "energy_above_hull_meV_per_atom": 0, "magnetic_order": "none"}, "notes_on_the_results": {"notes": ["By Löwdin's projections, O1's p orbital along the axis of Vzz holds 1.51 electrons, and the two across it 1.79 each on average; O2's p orbital along the axis of Vzz holds 1.51 electrons, and the two across it 1.79 each on average. These counts move charge from anions to cations, so they compare only between sites with like neighbours, and to about 0.03 electron. In our tests such counts followed large changes of a gradient, but not always those of about 10%."]}, "run_times": {"this_property": ["r²SCAN single point with electric field gradients (20 atoms, 128 k-points): 19 s on 4 vCPUs (AMD EPYC).", "r²SCAN single point (20 atoms, 128 k-points): 20 s on 4 vCPUs (AMD EPYC).", "Together these used 2.6 vCPU-minutes."]}}